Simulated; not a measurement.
{"series": "AlN with n Y on cation sites, in a cell of 48 formula units, with the dopants in quasi-random arrangement 2, stress-free", "what_changes": "the number n", "about": "These values are gathered from the members' own records, and the series may have further members that aren't given here. A pair of members is compared in the methods that have both. The methods disagree on it if two put it in opposite orders, each by more than any stated margin, and it's otherwise too close to tell if one is within that margin. Signs are counted likewise. A percentage is null where the mean size is within the margin. Agreement between methods doesn't show that they're right.", "quantities": [{"quantity": "the rock salt phase's energy over the wurtzite phase's, in meV per formula unit", "methods_and_checks": ["DFT, from structures that the learned potential PET-MAD proposed. Each semilocal functional has its own relaxations, and any other method is a single point on those of r²SCAN+rVV10. Rock salt's cations are always quasi-random. The nearest checks against measurements follow, for r²SCAN+rVV10. The dopant's share past which rock salt is lower than wurtzite, against where it first appears in films: 33% off on 4 values (mark 25%). This missed our marks. It's 49% against 35 to 40% in AlScN, 37% against 58% in ZnMgO, and 19% against 30% in AlCrN."], "members": [{"member": "n = 0 (Al48N48)", "r²SCAN+rVV10": 300.9, "r²SCAN": 342.2, "PBEsol": 208.7, "LDA": 194.0, "HSE06": 290.4, "RPA@r²SCAN": 313.4}, {"member": "n = 4 (Al44Y4N48)", "r²SCAN+rVV10": 329.2, "r²SCAN": 370.8, "PBEsol": 230.8, "LDA": 220.8, "HSE06": 320.8}, {"member": "n = 8 (Al40Y8N48)", "r²SCAN+rVV10": 378.1, "r²SCAN": 415.0, "PBEsol": 282.4, "LDA": 276.4, "HSE06": 375.2}, {"member": "n = 12 (Al36Y12N48)", "r²SCAN+rVV10": 369.2, "r²SCAN": 401.8, "PBEsol": 281.6, "LDA": 276.8, "HSE06": 371.5}], "agreement": {"margin": 2.0, "all methods": {"on_each_member's_sign": {"agree": 4, "disagree": 0}, "on_each_pair's_order": {"agree": 5, "disagree": 0, "too_close_to_tell": 1}}, "r²SCAN against r²SCAN+rVV10": {"on_each_member's_sign": {"agree": 4, "disagree": 0}, "on_each_pair's_order": {"agree": 6, "disagree": 0}, "mean_difference": 38.1, "mean_absolute_difference_as_percent_of_the_mean_size": 11.1, "mean_absolute_difference_in_changes_between_members_as_percent_of_their_mean_size": 11.6}, "PBEsol against r²SCAN+rVV10": {"on_each_member's_sign": {"agree": 4, "disagree": 0}, "on_each_pair's_order": {"agree": 5, "disagree": 0, "too_close_to_tell": 1}, "mean_difference": -93.5, "mean_absolute_difference_as_percent_of_the_mean_size": 27.1, "mean_absolute_difference_in_changes_between_members_as_percent_of_their_mean_size": 13.2}, "LDA against r²SCAN+rVV10": {"on_each_member's_sign": {"agree": 4, "disagree": 0}, "on_each_pair's_order": {"agree": 5, "disagree": 0, "too_close_to_tell": 1}, "mean_difference": -102.0, "mean_absolute_difference_as_percent_of_the_mean_size": 29.7, "mean_absolute_difference_in_changes_between_members_as_percent_of_their_mean_size": 19.6}, "HSE06 against r²SCAN+rVV10": {"on_each_member's_sign": {"agree": 4, "disagree": 0}, "on_each_pair's_order": {"agree": 6, "disagree": 0}, "mean_difference": -4.88, "mean_absolute_difference_as_percent_of_the_mean_size": 1.7, "mean_absolute_difference_in_changes_between_members_as_percent_of_their_mean_size": 16.2}}}, {"quantity": "the wurtzite phase's gap, in eV", "methods_and_checks": ["DFT, from structures that the learned potential PET-MAD proposed. Each semilocal functional has its own relaxations, and any other method is a single point on those of r²SCAN+rVV10. The gap counts a defect's level. The nearest checks against measurements follow. The HSE06 gap, against AlScN, AlBN, AlYN and ZnMgO films: 12% off on 13 values (mark 10%); the changes are 39% off; 7 of 8 go the right way. This missed our marks."], "members": [{"member": "n = 0 (Al48N48)", "r²SCAN+rVV10": 4.89, "r²SCAN": 4.9, "PBEsol": 4.11, "LDA": 4.42, "HSE06": 5.63, "G₀W₀@r²SCAN": 6.42}, {"member": "n = 4 (Al44Y4N48)", "r²SCAN+rVV10": 4.27, "r²SCAN": 4.29, "PBEsol": 3.59, "LDA": 3.82, "HSE06": 5.05}, {"member": "n = 8 (Al40Y8N48)", "r²SCAN+rVV10": 3.88, "r²SCAN": 3.9, "PBEsol": 3.26, "LDA": 3.44, "HSE06": 4.63}, {"member": "n = 12 (Al36Y12N48)", "r²SCAN+rVV10": 3.5, "r²SCAN": 3.53, "PBEsol": 2.92, "LDA": 3.09, "HSE06": 4.24}], "agreement": {"margin": 0.03, "all methods": {"on_each_member's_sign": {"agree": 4, "disagree": 0}, "on_each_pair's_order": {"agree": 6, "disagree": 0}}, "r²SCAN against r²SCAN+rVV10": {"on_each_member's_sign": {"agree": 4, "disagree": 0}, "on_each_pair's_order": {"agree": 6, "disagree": 0}, "mean_difference": 0.02, "mean_absolute_difference_as_percent_of_the_mean_size": 0.5, "mean_absolute_difference_in_changes_between_members_as_percent_of_their_mean_size": 1.3}, "PBEsol against r²SCAN+rVV10": {"on_each_member's_sign": {"agree": 4, "disagree": 0}, "on_each_pair's_order": {"agree": 6, "disagree": 0}, "mean_difference": -0.665, "mean_absolute_difference_as_percent_of_the_mean_size": 16.1, "mean_absolute_difference_in_changes_between_members_as_percent_of_their_mean_size": 14.5}, "LDA against r²SCAN+rVV10": {"on_each_member's_sign": {"agree": 4, "disagree": 0}, "on_each_pair's_order": {"agree": 6, "disagree": 0}, "mean_difference": -0.442, "mean_absolute_difference_as_percent_of_the_mean_size": 10.7, "mean_absolute_difference_in_changes_between_members_as_percent_of_their_mean_size": 4.2}, "HSE06 against r²SCAN+rVV10": {"on_each_member's_sign": {"agree": 4, "disagree": 0}, "on_each_pair's_order": {"agree": 6, "disagree": 0}, "mean_difference": 0.753, "mean_absolute_difference_as_percent_of_the_mean_size": 18.2, "mean_absolute_difference_in_changes_between_members_as_percent_of_their_mean_size": 2.9}}}, {"quantity": "the barrier to uniform reversal by the layered hexagonal structure, in meV per formula unit", "methods_and_checks": ["DFT, from structures that the learned potential PET-MAD proposed. Each semilocal functional has its own relaxations, and any other method is a single point on those of r²SCAN+rVV10. A barrier is its top over the starting state, so it leaves out the larger climb from any lower structure on the way. Barriers have no measured values. The nearest checks against measurements follow, for r²SCAN+rVV10. The steepest slope of a uniform reversal's energy against its polarisation, in stress-free cells, against alloy films' coercive fields: 4.0 times as large on 9 values (mark 50%). This missed our marks. In clamped AlScN it's 6 times. Films switch by nuclei and moving walls. That slope's relative changes, against those of coercive fields: the changes are 39% off; 12 of 14 go the right way. This met our marks."], "members": [{"member": "n = 0 (Al48N48)", "r²SCAN+rVV10": 226.2, "r²SCAN": 234.8, "PBEsol": 194.5, "LDA": 194.1, "HSE06": 223.6, "RPA@r²SCAN": 243.0}, {"member": "n = 4 (Al44Y4N48)", "r²SCAN+rVV10": 217.4, "r²SCAN": 226.5, "PBEsol": 179.1, "LDA": 178.6, "HSE06": 212.8}, {"member": "n = 8 (Al40Y8N48)", "r²SCAN+rVV10": 227.8, "r²SCAN": 236.4, "PBEsol": 183.0, "LDA": 183.7, "HSE06": 220.7}, {"member": "n = 12 (Al36Y12N48)", "r²SCAN+rVV10": 208.2, "r²SCAN": 215.9, "PBEsol": 164.5, "LDA": 165.2, "HSE06": 201.4}], "agreement": {"margin": 2.0, "all methods": {"on_each_member's_sign": {"agree": 4, "disagree": 0}, "on_each_pair's_order": {"agree": 5, "disagree": 0, "too_close_to_tell": 1}}, "r²SCAN against r²SCAN+rVV10": {"on_each_member's_sign": {"agree": 4, "disagree": 0}, "on_each_pair's_order": {"agree": 5, "disagree": 0, "too_close_to_tell": 1}, "mean_difference": 8.5, "mean_absolute_difference_as_percent_of_the_mean_size": 3.9, "mean_absolute_difference_in_changes_between_members_as_percent_of_their_mean_size": 6.2}, "PBEsol against r²SCAN+rVV10": {"on_each_member's_sign": {"agree": 4, "disagree": 0}, "on_each_pair's_order": {"agree": 5, "disagree": 0, "too_close_to_tell": 1}, "mean_difference": -39.6, "mean_absolute_difference_as_percent_of_the_mean_size": 18.0, "mean_absolute_difference_in_changes_between_members_as_percent_of_their_mean_size": 66.1}, "LDA against r²SCAN+rVV10": {"on_each_member's_sign": {"agree": 4, "disagree": 0}, "on_each_pair's_order": {"agree": 5, "disagree": 0, "too_close_to_tell": 1}, "mean_difference": -39.5, "mean_absolute_difference_as_percent_of_the_mean_size": 18.0, "mean_absolute_difference_in_changes_between_members_as_percent_of_their_mean_size": 59.5}, "HSE06 against r²SCAN+rVV10": {"on_each_member's_sign": {"agree": 4, "disagree": 0}, "on_each_pair's_order": {"agree": 5, "disagree": 0, "too_close_to_tell": 1}, "mean_difference": -5.27, "mean_absolute_difference_as_percent_of_the_mean_size": 2.4, "mean_absolute_difference_in_changes_between_members_as_percent_of_their_mean_size": 23.2}}}, {"quantity": "the barrier on the lowest free path found, in meV per formula unit", "methods_and_checks": ["DFT, from structures that the learned potential PET-MAD proposed. Each semilocal functional has its own relaxations, and any other method is a single point on those of r²SCAN+rVV10. A barrier is its top over the starting state, so it leaves out the larger climb from any lower structure on the way. On a free path the rows of atoms needn't reverse in step, so its barrier depends on the cell's size. The main method is r²SCAN+rVV10. The other methods have only the saddle that is highest in the main one. Barriers have no measured values. The nearest checks against measurements follow, for r²SCAN+rVV10. The steepest slope of a uniform reversal's energy against its polarisation, in stress-free cells, against alloy films' coercive fields: 4.0 times as large on 9 values (mark 50%). This missed our marks. In clamped AlScN it's 6 times. Films switch by nuclei and moving walls. That slope's relative changes, against those of coercive fields: the changes are 39% off; 12 of 14 go the right way. This met our marks."], "members": [{"member": "n = 0 (Al48N48)", "r²SCAN+rVV10": 95.0, "r²SCAN": 91.4, "PBEsol": 92.5, "LDA": 96.0, "HSE06": 92.0}, {"member": "n = 4 (Al44Y4N48)", "r²SCAN+rVV10": 71.4, "r²SCAN": 67.5, "PBEsol": 70.4, "LDA": 73.8, "HSE06": 67.3}, {"member": "n = 8 (Al40Y8N48)", "r²SCAN+rVV10": 55.3, "r²SCAN": 52.8, "PBEsol": 53.9, "LDA": 56.2, "HSE06": 52.0}, {"member": "n = 12 (Al36Y12N48)", "r²SCAN+rVV10": 50.7, "r²SCAN": 47.5, "PBEsol": 50.7, "LDA": 53.3, "HSE06": 47.0}], "agreement": {"margin": 2.0, "all methods": {"on_each_member's_sign": {"agree": 4, "disagree": 0}, "on_each_pair's_order": {"agree": 6, "disagree": 0}}, "r²SCAN against r²SCAN+rVV10": {"on_each_member's_sign": {"agree": 4, "disagree": 0}, "on_each_pair's_order": {"agree": 6, "disagree": 0}, "mean_difference": -3.3, "mean_absolute_difference_as_percent_of_the_mean_size": 4.8, "mean_absolute_difference_in_changes_between_members_as_percent_of_their_mean_size": 3.1}, "PBEsol against r²SCAN+rVV10": {"on_each_member's_sign": {"agree": 4, "disagree": 0}, "on_each_pair's_order": {"agree": 6, "disagree": 0}, "mean_difference": -1.22, "mean_absolute_difference_as_percent_of_the_mean_size": 1.8, "mean_absolute_difference_in_changes_between_members_as_percent_of_their_mean_size": 5.3}, "LDA against r²SCAN+rVV10": {"on_each_member's_sign": {"agree": 4, "disagree": 0}, "on_each_pair's_order": {"agree": 6, "disagree": 0}, "mean_difference": 1.72, "mean_absolute_difference_as_percent_of_the_mean_size": 2.5, "mean_absolute_difference_in_changes_between_members_as_percent_of_their_mean_size": 4.4}, "HSE06 against r²SCAN+rVV10": {"on_each_member's_sign": {"agree": 4, "disagree": 0}, "on_each_pair's_order": {"agree": 6, "disagree": 0}, "mean_difference": -3.53, "mean_absolute_difference_as_percent_of_the_mean_size": 5.2, "mean_absolute_difference_in_changes_between_members_as_percent_of_their_mean_size": 2.5}}}, {"quantity": "the polarisation that reverses by the layered hexagonal structure, in μC/cm²", "methods_and_checks": ["DFT, from structures that the learned potential PET-MAD proposed. Each semilocal functional has its own relaxations, and any other method is a single point on those of r²SCAN+rVV10. The nearest checks against measurements follow, for r²SCAN+rVV10. The polarisation, against the remanent one of AlScN, AlBN, AlYN, AlGdN, GaScN and ZnMgO films: 7% off on 15 values (mark 10%); the changes are 37% off; 6 of 6 go the right way. This met our marks."], "members": [{"member": "n = 0 (Al48N48)", "r²SCAN+rVV10": 135.0, "r²SCAN": 134.7, "PBEsol": 133.8, "LDA": 136.0}, {"member": "n = 4 (Al44Y4N48)", "r²SCAN+rVV10": 127.7, "r²SCAN": 127.5, "PBEsol": 126.6, "LDA": 128.5}, {"member": "n = 8 (Al40Y8N48)", "r²SCAN+rVV10": 120.0, "r²SCAN": 119.8, "PBEsol": 118.8, "LDA": 120.5}, {"member": "n = 12 (Al36Y12N48)", "r²SCAN+rVV10": 111.2, "r²SCAN": 111.2, "PBEsol": 110.1, "LDA": 111.6}], "agreement": {"margin": 0.3, "all methods": {"on_each_member's_sign": {"agree": 4, "disagree": 0}, "on_each_pair's_order": {"agree": 6, "disagree": 0}}, "r²SCAN against r²SCAN+rVV10": {"on_each_member's_sign": {"agree": 4, "disagree": 0}, "on_each_pair's_order": {"agree": 6, "disagree": 0}, "mean_difference": -0.175, "mean_absolute_difference_as_percent_of_the_mean_size": 0.1, "mean_absolute_difference_in_changes_between_members_as_percent_of_their_mean_size": 1.1}, "PBEsol against r²SCAN+rVV10": {"on_each_member's_sign": {"agree": 4, "disagree": 0}, "on_each_pair's_order": {"agree": 6, "disagree": 0}, "mean_difference": -1.15, "mean_absolute_difference_as_percent_of_the_mean_size": 0.9, "mean_absolute_difference_in_changes_between_members_as_percent_of_their_mean_size": 0.5}, "LDA against r²SCAN+rVV10": {"on_each_member's_sign": {"agree": 4, "disagree": 0}, "on_each_pair's_order": {"agree": 6, "disagree": 0}, "mean_difference": 0.675, "mean_absolute_difference_as_percent_of_the_mean_size": 0.5, "mean_absolute_difference_in_changes_between_members_as_percent_of_their_mean_size": 2.7}}}]}